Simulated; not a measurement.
{"formula": "GeSi", "crystal": "ordered SiGe", "space_group": "F-43m", "property": "how much a point defect lowers the lattice thermal conductivity", "of": {"defect": "Pt on Si's site", "site": "4c (0.25, 0.25, 0.25)", "charge": 0, "unpaired_electrons": 0, "guest's_distance_from_that_site_in_r²SCAN_Å": 0.16, "masses_amu": {"Pt": 195.1, "Si": 28.1}, "1e20_per_cm3_as_percent_of_the_atoms": 0.21}, "series": ["Defects on Si's site in ordered SiGe, at a charge of 0, as scatterers of heat", "Pt on Si's site in ordered SiGe, at each charge, as a scatterer of heat", "Pt on Si's site in different crystals, at a charge of 0, as a scatterer of heat"], "method": {"programs": "VASP 6.6.1 for the forces, phono3py 4.13 for three-phonon scattering and the Boltzmann equation, FourPhonon 1.3 for four-phonon scattering, and our own scripts for the sum over the three lowest branches, isotope scattering (by Tamura's formula), relaxations, force constants and T-matrix", "steps": ["The defect's spin and starting structure were taken from a separate search of ours in VASP, among several structures. By that search's energies in r²SCAN, set against HSE06's band edges, this is its stable charge for Fermi levels from 0.3 to 0.81 eV above the valence-band top, in a gap of 1.09 eV.", "It was relaxed in r²SCAN in supercells of 64 and 216 sites, and from r²SCAN's structure in HSE06 and in PBEsol in 64, each at that method's own lattice constants. Since one k-point can distort a defect in the small supercell, r²SCAN relaxed it there with 4 symmetric ones, and the force that one alone then leaves was taken out of the other two methods' relaxations. Its distances and stretching constants are given for the large supercell in r²SCAN, and for the small one in the other two.", "In each of those, force constants were calculated for the guest and its first neighbours, and for any far-moved or spin-bearing atoms and their neighbours, by moves of ±0.02 Å, with symmetry used for equivalent atoms. In r²SCAN's small supercell that was done for the nearest 17 atoms, out to about the second neighbours, and every method takes the outer ones' part from there. HSE06 and PBEsol take the change from the small supercell to the large one from r²SCAN. Further out, to about 11 Å, the change in the force constants comes from the defect's strain and the pure crystal's third-order constants.", "Each phonon's rate of scattering is the T-matrix's, which holds to all orders for one defect in an endless crystal (after Mingo and others, 2010). It's averaged over the defect's orientations, multiplied by the concentration, and added to the phonon's other rates. A rate that is given for a frequency is a weighted mean over the phonons within about 12% of it, each scaled to it as the fourth power (or within about 20% and as the square, for the pure crystal's). So near a sharp resonance it can be far from the rate at that very frequency. Mass and bonds interfere, so their separate parts don't add up to the whole. A resonance here is a frequency at which one scattering channel's phase shift rises through an odd multiple of π/2, where that channel scatters as strongly as it can. It may be sharp or very broad, and is counted only if the shift goes on by at least 0.1π before it falls back. The shifts are found with the crystal's spectrum smoothed over about 0.2% of its highest frequency, so a resonance that needs a sharper feature of that spectrum, such as a flat band's edge, isn't counted. In 200 tests on coarser grids of frequencies and wavevectors, 96% gave the same result within 3%. In the others the lowest resonance moved by up to 60%, or was found on only one grid.", "The pure crystal was relaxed in each method, at 0 K and with no thermal expansion. HSE06's was relaxed in r²SCAN with the hybrid's change in the forces and stress added, as found in a supercell of 64 atoms.", "Its harmonic force constants come from moving each atom by ±0.02 Å, in r²SCAN in a supercell of 216 atoms. HSE06's and PBEsol's are those, plus the method's own difference from r²SCAN in 64 atoms. Each supercell has one k-point, away from Γ, and a cutoff of 420 eV. The host's Ge has its d shell in the PAW core. The dipoles' long-range part has VASP's Born charges in PBEsol, and the electronic permittivity in r²SCAN from our DFT code.", "Its third- and fourth-order constants were fitted to the forces in small, randomly shaken supercells, in r²SCAN and in PBEsol. HSE06 has no fit of its own. It takes r²SCAN's, with the third order multiplied by 1.01, the ratio of the two methods' cubic forces in one shaken supercell.", "The conductivity is the lattice's alone, with three-phonon, four-phonon and natural isotope scattering, and is a mean over directions unless one is named. Relaxation times were summed over a mesh of 29,791 wavevectors, except in the three lowest branches, which our own script summed over 6,000 distinct ones that crowd towards Γ. There the three- and four-phonon rates are interpolated, with the three-phonon ones near Γ calculated on meshes two and four times as fine. For longer waves than were calculated, both are taken to fall as the square of the frequency. What the full solution of the Boltzmann equation adds to the relaxation times' result was taken from a mesh of 9,261 wavevectors, and the tunnelling between branches was added."], "known_error": "This method missed our pass mark against measurements at 300 K. For 11 impurities that give few free carriers, r²SCAN's added thermal resistivity is typically off by a factor of 1.6, either way, where the mark was 1.5. The worst three are off by 2.5 to 3, and the conductivity itself typically by 22%. Of 21 pairs of their samples that differ clearly, 15 are in the right order. A twelfth impurity gave no result. The change in the force constants is cut off beyond the nearest atoms, in every method alike. Against r²SCAN's own forces for a frozen sound wave, on ten dopants, that put the bonds' part of the scattering off by about 10% in the middle of the acoustic band, and by a typical factor of 1.5 (2.7 at worst) at the lowest frequencies tested, either way. Against published calculations of 12 defects, r²SCAN's added resistivity is within 40% for nine. For three shallow dopants it's about two to four times smaller than theirs, which we haven't explained."}, "results": {"r²SCAN": {"mean_conductivity_at_300_K_W_per_m_K": {"pure": 128, "1e17 per cm³": 123, "1e18 per cm³": 104, "1e19 per cm³": 58.9, "1e20 per cm³": 17.2, "1e21 per cm³": 2.93}, "defects_per_cm3_that_lower_it_by": {"a tenth": 3.8e+17, "half": 8e+18}, "with_1e20_defects_per_cm3": {"fall_at_300_K_percent": 87, "added_thermal_resistivity_at_300_K_m_K_per_kW": 50, "conductivity_at_300_K_with_part_of_the_scattering_W_per_m_K": {"the change of mass alone": 43.6, "the change of the bonds alone": 25.1}, "other_conductivities_W_per_m_K": {"at 200 K": {"pure": 194, "with_defects": 18.6}, "at 400 K": {"pure": 95.0, "with_defects": 16.0}, "at 600 K": {"pure": 61.1, "with_defects": 13.8}, "with boundaries that limit free paths to 20 nm, at 300 K": {"pure": 10.5, "with_defects": 6.73}, "with boundaries that limit free paths to 100 nm, at 300 K": {"pure": 29.5, "with_defects": 11.7}, "with boundaries that limit free paths to 1000 nm, at 300 K": {"pure": 73.1, "with_defects": 15.1}}, "below_which_half_of_the_heat_is_carried_by_relaxation_times_at_300_K": {"frequency_THz": {"pure": 2.1}, "free_path_nm": {"pure": 780}}, "mean_scattering_rates_of_phonons_at_300_K_per_ns": {"0.5 THz": {"by_the_defects": 300, "by_their_mass_alone": 0.055, "by_their_bonds_alone": 1600, "in_the_pure_crystal": 0.74}, "1 THz": {"by_the_defects": 34, "by_their_mass_alone": 1.2, "by_their_bonds_alone": 50, "in_the_pure_crystal": 1.9}, "1.5 THz": {"by_the_defects": 43, "by_their_mass_alone": 13, "by_their_bonds_alone": 35, "in_the_pure_crystal": 2.6}, "2 THz": {"by_the_defects": 260, "by_their_mass_alone": 180, "by_their_bonds_alone": 32, "in_the_pure_crystal": 4.0}, "3 THz": {"by_the_defects": 100, "by_their_mass_alone": 55, "by_their_bonds_alone": 73, "in_the_pure_crystal": 22}, "4 THz": {"by_the_defects": 98, "by_their_mass_alone": 38, "by_their_bonds_alone": 81, "in_the_pure_crystal": 33}}}, "lowest_resonance": {"frequency_THz": 0.42}, "the_guest's_neighbours": [{"to": "1 Ge", "distance_Å": 2.39, "stretching_constant_eV_per_Å2": 9.5}, {"to": "3 Ge", "distance_Å": 2.41, "stretching_constant_eV_per_Å2": 7.9}], "Si's_neighbours_in_the_pure_crystal": [{"to": "4 Ge", "distance_Å": 2.4, "stretching_constant_eV_per_Å2": 7.3}], "principal_stiffnesses_against_moving_that_atom_alone_eV_per_Å2": {"Pt": [11.9, 11.9, 17.1], "Si in the pure crystal": [13.1, 13.1, 13.1]}}, "HSE06": {"no_result": "Set in the endless crystal, the defect's force constants in HSE06 leave one distortion unstable, though the supercell showed no clear instability. So it lies too near an instability for harmonic scattering rates."}, "PBEsol": {"no_result": "By the symmetry of its structure in PBEsol, some of the guest's principal stiffnesses should be equal, but they came out 38% apart. So the force constants that PBEsol takes from r²SCAN don't fit that structure, and no values are given."}}, "agreement": "Fewer than two methods gave a result, so there's nothing to compare.", "structure": {"host": {"cell_in_Å": {"r²SCAN": {"a": 5.553}, "HSE06": {"a": 5.546}, "PBEsol": {"a": 5.56}}, "sites_in_r²SCAN": [["Ge", "4a", 0.0, 0.0, 0.0], ["Si", "4c", 0.25, 0.25, 0.25]], "starting_structure": "a calculated one from the Materials Project"}, "the_guest's_place_in_r²SCAN_as_fractions_of_the_cell": [0.267, 0.266, 0.233], "nearby_atoms_in_r²SCAN_in_Å_from_the_guest_with_x_along_a_and_y_in_the_plane_of_a_and_b": [["Pt", 0.0, 0.0, 0.0], ["Ge", 1.38, 1.39, -1.38], ["Ge", -1.49, -1.49, -1.16], ["Ge", 1.16, -1.49, 1.49], ["Ge", -1.49, 1.16, 1.49], ["Si", 2.72, -0.04, -2.72], ["Si", 2.73, 2.73, 0.05], ["Si", -0.05, 2.73, -2.73], ["Si", 2.63, -2.83, 0.08], ["Si", -0.08, -2.83, -2.63], ["Si", -2.83, -0.08, -2.63], ["Si", 2.63, -0.08, 2.83], ["Si", -2.83, 2.64, 0.08], ["Si", -0.08, 2.64, 2.83], ["Si", -2.91, -2.91, 0.13], ["Si", -0.13, -2.91, 2.91], ["Si", -2.91, -0.12, 2.91]]}, "notes": {"on all the methods": ["These values are for this defect alone, spread at random, with no clusters or precipitates. The higher concentrations may be far more than the crystal can dissolve.", "Spin–orbit coupling is left out.", "In r²SCAN, the added resistivity at 1e20 per cm³ changes by 0.32% without the finest mesh of wavevectors, by relaxation times, and by 4.4% if the second neighbours' own force constants come from the strain alone.", "The real material's atoms are disordered, which scatters phonons strongly. This ordered model conducts much better, so a defect lowers its conductivity by a larger share.", "The pure crystal's own force constants and scattering rates were calculated once beforehand, in 105 core-hours, which the runs below leave out."], "on r²SCAN": ["An atom beside the defect is held so loosely that it would move by 0.30 Å (root mean square) along its softest direction at 300 K, against 0.08 Å in the pure crystal. Harmonic force constants describe that poorly, so these values are rough."]}, "run_times": ["r²SCAN relaxation in VASP, 2 runs (64 to 216 atoms): 296 to 1,221 s each on 32 vCPUs (Intel Xeon).", "r²SCAN relaxation in VASP (64 atoms): 54 s on 16 vCPUs (AMD EPYC).", "r²SCAN force constants in VASP, 3 runs (64 atoms): 262 to 1,562 s each on 16 vCPUs (AMD EPYC).", "the change in the force constants, and the supercell's stability, 8 runs: 1 to 2 s each on 4 vCPUs (AMD EPYC, Intel Xeon).", "r²SCAN force constants in VASP, 5 runs (216 atoms): 993 to 1,837 s each on 32 vCPUs (AMD EPYC, Intel Xeon).", "the T-matrix, and the Boltzmann equation in phono3py, 2 runs: 314 to 402 s each on 16 vCPUs (AMD EPYC, Intel Xeon).", "the scattering's phase shifts, for any resonances, 2 runs: 81 to 93 s each on 16 vCPUs (AMD EPYC, Intel Xeon).", "HSE06 relaxation in VASP, 2 runs (64 atoms): 376 to 420 s each on 16 vCPUs (AMD EPYC, Intel Xeon).", "HSE06 force constants in VASP, 2 runs (64 atoms): 1,186 to 1,924 s each on 16 vCPUs (AMD EPYC, Intel Xeon).", "the T-matrix, and the Boltzmann equation in phono3py, with no result: 35 s on 16 vCPUs (AMD EPYC).", "PBEsol relaxation in VASP, 3 runs (64 atoms): 56 to 211 s each on 16 vCPUs (AMD EPYC).", "PBEsol force constants in VASP, 2 runs (64 atoms): 139 to 172 s each on 16 vCPUs (AMD EPYC, Intel Xeon)."]}